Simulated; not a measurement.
{"material": "Hf0.5Zr0.5O2 with Ce on 12.5% of the cation sites, as a (111) film at +2% biaxial strain", "series": ["Hf0.5Zr0.5O2 with n Ce on cation sites, in a cell of 32 formula units, as a (111) film at +2% strain: the number n changes", "Hf0.5Zr0.5O2 with 4 X on cation sites, in a cell of 32 formula units, as a (111) film at +2% strain: the element X changes", "Hf0.5Zr0.5O2 with 4 Ce on cation sites, in a cell of 32 formula units, as a (111) film: the strain changes", "Fluorite oxides with 4 Ce on cation sites, in a cell of 32 formula units, as a (111) film at +2% strain: the host changes"], "method": "Plane-wave PAW DFT in our DFT code, with static nuclei, in a neutral periodic cell of 32 formula units, Hf14Zr14Ce4O64. Structures were searched with the learned potential PET-MAD, which also proposed the steps, and relaxed on r²SCAN+rVV10's forces at the k-point (¼, ¼, ¼). Values in r²SCAN, PBEsol and LDA are each relaxed again in that functional, on its own lattice, and HSE06's are single points on the r²SCAN+rVV10 structures. Energies, gaps and charges are taken on four k-points that include Γ, after a search for lower electronic states, which also tries spin in the main method, and in the others if the gap is narrow. A gap is between the last filled and the first empty level there, a defect's included. The smooth cutoff is centred at 570 eV, or 510 eV in HSE06. The film is a bulk cell with no surfaces, whose plane is held at this strain from the same composition's stress-free polar phase (positive is tensile). It can stretch and shear out of that plane. The polar phase's long axis is a, its polar and spacer layers alternate along b, and its polar axis is c. Space groups are those of the pure oxides. The starting state was tested for a plateau by relaxing its atoms further, towards 0.001 eV/Å, and then its cell if they moved, and any fall of over 0.5 meV per formula unit was kept. The reversed states and any minimum on a route weren't tested so. The cations are in one fixed quasi-random arrangement. Coordinations are Hoppe's effective ones, with their weighted bond lengths. The dopants' and vacancies' sites aren't searched again in the reversed state, so it can differ in energy. Uniform reversal is a climbing elastic band on which the rows of anions along c are held in step, as is the ions' net shift along a and b. The atoms are otherwise free. A barrier is its top over the starting state. That top wasn't tested for a second unstable direction, so a lower way may lie beside it. The polarisation is half the charge that a reversal moves along c, by Berry phases. Those phases, and the images' and the reversed state's energies, are at (¼, ¼, ¼). The steepest slope is the field along c at which the band's own path would run downhill throughout. Nothing is relaxed in a field, so it only estimates the intrinsic coercive field. Real films switch by nuclei and moving walls, at lower fields. The free path holds no atoms, and its barrier depends on the cell's size. It was searched with PET-MAD, on which its way between the saddles rests. The other methods have only the saddle that is highest in the main one.", "known_errors": ["The checks against measurements give mean differences, for r²SCAN+rVV10 unless another method is named. Our marks were set beforehand. A value's is in brackets, and changes between compositions or stresses have to be within 50% of their size, with 80% going the right way.", "The polarisation by the tetragonal route, against spontaneous ones inferred from Y-doped HfO2 films: 12% off on 3 values (mark 20%). This met our marks.", "That polarisation, against √3 times the remanent one of (111) HfO2 films with Ce, Y or Zr: 2.1 times as large on 5 values (mark 20%); the changes are 46% off; 2 of 2 go the right way. This missed our marks. A remanent value counts only the part of a film that is polar and switches.", "The steepest slope of a uniform reversal's energy against its polarisation, on the route where it's least, against the coercive fields along c of (111) HfO2 films with Ce, Y or Zr: 7.7 times as large on 5 values (mark 50%). This missed our marks. Films switch by nuclei and moving walls.", "Barriers have no measured values. Other dopants weren't checked, nor the effects of vacancies or strain.", "VASP's r²SCAN+rVV10 differs by 4% on 22 barriers (of 74 meV per formula unit on average).", "In undoped crystals, on 24 barriers (of 106 meV per formula unit on average), the differences from the RPA are 5% for r²SCAN+rVV10, 7% for r²SCAN, 5% for PBEsol, 9% for LDA and 12% for HSE06.", "The free path is searched twice, the second time harder, and the lower sound one is kept. ", "Our DFT code warns that the Berry phases' mesh is coarse, but 2×2×4 k-points changed 15 polarisations by 0.3% at most.", "Another quasi-random arrangement of the dopants changed 48 uniform barriers by 11% on average, and 37 meV per formula unit at most."], "doubts": ["Some of these results are doubtful; see the notes after them."], "starting_state": {"r²SCAN+rVV10": {"a_b_c_A": [5.332, 5.139, 5.159], "angles_deg": [91.4, 91.4, 91.3], "volume_per_cation_site_A3": 35.31, "by_element": {"Ce": {"coordination": 6.7, "bond_A": 2.282, "bader_charge_e": 2.42}, "Hf": {"coordination": 6.7, "bond_A": 2.147, "bader_charge_e": 2.73}, "Zr": {"coordination": 6.6, "bond_A": 2.156, "bader_charge_e": 2.69}, "O": {"coordination": 3.3, "bond_A": 2.163, "bader_charge_e": -1.34}}, "mean_anion_shifts_from_fluorite_A": {"tetragonal_along_a": 0.352, "polar_along_c": 0.247, "antipolar_along_c": 0.252}, "mean_stress_in_the_plane_GPa": 6.5}, "gap_eV": {"r²SCAN+rVV10": 2.21, "HSE06": 3.74}}, "uniform_reversal": {"by the tetragonal structure": {"motion": "The threefold oxygens go back through their fluorite sites, and the same layers end polar.", "barrier_meV_per_formula_unit": {"r²SCAN+rVV10": 29.8, "r²SCAN": 29.4, "PBEsol": 26.7, "LDA": 23.5, "HSE06": 29.2}, "polarisation_uC_per_cm2": {"r²SCAN+rVV10": 42.7, "r²SCAN": 40.1, "PBEsol": 43.1, "LDA": 45.1}, "steepest_slope_as_a_field_there_and_back_MV_per_cm": {"r²SCAN+rVV10": [8.2, 7.5], "r²SCAN": [7.7, 7.1], "PBEsol": [7.5, 6.9], "LDA": [8.0, 7.1]}, "reversed_state's_energy_meV_per_formula_unit": {"r²SCAN+rVV10": -4.6, "r²SCAN": -4.8, "PBEsol": -4.2, "LDA": -4.9}, "r²SCAN+rVV10": {"band": "It began as a straight one by the undistorted tetragonal structure, since a band by way of the relaxed tetragonal minimum was higher.", "polarisation_normal_to_the_film_uC_per_cm2": 24.3, "anions'_mean_travel_against_the_cations_A": 0.488, "effective_charge_of_an_anion_over_that_travel_e": -1.93, "images": {"charge_switched_uC_per_cm2": [0.0, 6.1, 12.4, 19.2, 27.0, 35.5, 43.6, 49.7, 55.2, 65.5, 72.9, 79.2, 85.4], "energy_meV_per_formula_unit": [0.0, 4.6, 15.2, 25.7, 29.6, 26.8, 23.4, 23.8, 24.3, 19.8, 9.8, -0.2, -4.6], "largest_force_left_eV_per_A": 0.05}}, "top": {"r²SCAN+rVV10": {"a_b_c_A": [5.29, 5.149, 5.151], "angles_deg": [91.3, 92.0, 91.7], "volume_per_cation_site_A3": 35.03, "by_element": {"Ce": {"coordination": 7.1, "bond_A": 2.292, "bader_charge_e": 2.42}, "Hf": {"coordination": 6.2, "bond_A": 2.132, "bader_charge_e": 2.73}, "Zr": {"coordination": 6.2, "bond_A": 2.143, "bader_charge_e": 2.69}, "O": {"coordination": 3.1, "bond_A": 2.153, "bader_charge_e": -1.34}}, "mean_anion_shifts_from_fluorite_A": {"tetragonal_along_a": 0.303, "polar_along_c": 0.086, "antipolar_along_c": 0.081}, "mean_stress_in_the_plane_GPa": 4.2}, "gap_eV": {"r²SCAN+rVV10": 2.46, "HSE06": 3.97}}}, "with the layers changing roles": {"motion": "The spacer layers turn polar as the polar ones turn into spacers. Halfway is the Pbcn structure, or the tetragonal one where the antipolar shift vanishes.", "barrier_meV_per_formula_unit": {"r²SCAN+rVV10": 60.9, "r²SCAN": 39.0, "HSE06": 30.2}, "HSE06_along_the_band": {"about": "The r²SCAN+rVV10 top is image 7, where the start is 0. HSE06 was run on each inner image whose r²SCAN+rVV10 energy over the start is positive and exceeds 80% of HSE06's at that top, and its highest counts as its top. Its own path wasn't relaxed.", "energy_by_image_meV_per_formula_unit": {"2": 13.7, "3": 25.6, "4": 30.2, "5": 28.3, "6": 28.2, "7": 28.2, "8": 29.7, "9": 27.8, "10": 19.3}}, "another_way": "In r²SCAN+rVV10 this band keeps an antipolar shift halfway, as the Pbcn structure does. A second band to the same state, begun by the tetragonal structure, has a barrier of 30.1 meV per formula unit. So this route's other values aren't for the lowest way to that state.", "polarisation_uC_per_cm2": {"r²SCAN+rVV10": 43.5, "r²SCAN": 41.0, "PBEsol": 43.8, "LDA": 45.9}, "steepest_slope_as_a_field_there_and_back_MV_per_cm": {"r²SCAN+rVV10": [10.9, 10.9], "r²SCAN": [8.5, 8.8]}, "reversed_state's_energy_meV_per_formula_unit": {"r²SCAN+rVV10": 5.7, "r²SCAN": 5.7, "PBEsol": 5.3, "LDA": 5.7}, "no_field": "In PBEsol and LDA the band takes another way, or is too irregular for one.", "antipolar_shift_near_halfway_A": {"r²SCAN+rVV10": 0.26, "r²SCAN": 0.31, "PBEsol": 0.03, "LDA": 0.03}, "r²SCAN+rVV10": {"polarisation_normal_to_the_film_uC_per_cm2": 24.7, "anions'_mean_travel_against_the_cations_A": 0.496, "effective_charge_of_an_anion_over_that_travel_e": -1.93, "images": {"charge_switched_uC_per_cm2": [0.0, 7.4, 15.7, 24.8, 35.7, 49.7, 49.6, 49.5, 55.8, 63.2, 71.2, 79.4, 87.0], "energy_meV_per_formula_unit": [0.0, 7.2, 25.5, 45.2, 58.3, 60.9, 60.9, 60.9, 57.3, 48.2, 31.9, 13.2, 5.7], "largest_force_left_eV_per_A": 0.04}}, "top": {"r²SCAN+rVV10": {"a_b_c_A": [5.499, 5.103, 5.221], "angles_deg": [91.1, 88.9, 89.8], "volume_per_cation_site_A3": 36.61, "by_element": {"Ce": {"coordination": 6.2, "bond_A": 2.264, "bader_charge_e": 2.42}, "Hf": {"coordination": 5.8, "bond_A": 2.097, "bader_charge_e": 2.73}, "Zr": {"coordination": 5.7, "bond_A": 2.111, "bader_charge_e": 2.7}, "O": {"coordination": 2.9, "bond_A": 2.119, "bader_charge_e": -1.34}}, "mean_anion_shifts_from_fluorite_A": {"tetragonal_along_a": 0.44, "polar_along_c": -0.039, "antipolar_along_c": 0.264}, "mean_stress_in_the_plane_GPa": 3.9}, "gap_eV": {"r²SCAN+rVV10": 2.38, "HSE06": 3.98}}}, "across the cation planes": {"motion": "The threefold oxygens go on through a plane of cations, by the Pbcm structure. That moves charge the opposite way to the other two routes.", "barrier_meV_per_formula_unit": {"r²SCAN+rVV10": 157.1, "r²SCAN": 168.5, "PBEsol": 159.4, "LDA": 160.8, "HSE06": 187.7}, "polarisation_uC_per_cm2": {"r²SCAN+rVV10": 74.6, "r²SCAN": 76.4, "PBEsol": 74.6, "LDA": 74.4}, "steepest_slope_as_a_field_there_and_back_MV_per_cm": {"r²SCAN+rVV10": [14.7, 15.1], "r²SCAN": [15.4, 15.7], "PBEsol": [15.3, 15.7], "LDA": [16.3, 16.7]}, "reversed_state's_energy_meV_per_formula_unit": {"r²SCAN+rVV10": -7.7, "r²SCAN": -7.9, "PBEsol": -7.3, "LDA": -8.2}, "r²SCAN+rVV10": {"polarisation_normal_to_the_film_uC_per_cm2": 42.5, "anions'_mean_travel_against_the_cations_A": 0.805, "effective_charge_of_an_anion_over_that_travel_e": -2.04, "images": {"charge_switched_uC_per_cm2": [0.0, 8.6, 20.2, 35.5, 53.5, 73.4, 93.9, 112.5, 128.4, 140.5, 149.3], "energy_meV_per_formula_unit": [0.0, 8.9, 39.2, 88.8, 137.0, 156.6, 135.7, 86.3, 33.9, 0.9, -7.7], "largest_force_left_eV_per_A": 0.04}}, "top": {"r²SCAN+rVV10": {"a_b_c_A": [5.37, 5.076, 5.096], "angles_deg": [92.8, 91.7, 91.6], "volume_per_cation_site_A3": 34.65, "by_element": {"Ce": {"coordination": 6.5, "bond_A": 2.288, "bader_charge_e": 2.4}, "Hf": {"coordination": 6.1, "bond_A": 2.128, "bader_charge_e": 2.72}, "Zr": {"coordination": 6.0, "bond_A": 2.138, "bader_charge_e": 2.67}, "O": {"coordination": 3.0, "bond_A": 2.134, "bader_charge_e": -1.33}}, "mean_anion_shifts_from_fluorite_A": {"tetragonal_along_a": 0.36, "polar_along_c": 0.635, "antipolar_along_c": 0.635}, "mean_stress_in_the_plane_GPa": 7.2}, "gap_eV": {"r²SCAN+rVV10": 2.15, "HSE06": 3.69}}}}, "easiest_uniform_route": {"r²SCAN+rVV10": "by the tetragonal structure or with the layers changing roles (within 2 meV)", "note": "r²SCAN+rVV10 counts the second band with the layers changing roles. The other methods have only the first bands."}, "lowest_free_path_found": {"search": "PET-MAD relaxed 14 paths, towards 3 reversed states. The one that was kept, by its r²SCAN+rVV10 top, began as the route by the tetragonal structure, taken as a moving front. It has 1 high summit in PET-MAD, of which r²SCAN+rVV10 refined 1. No path began from the second, lower band with the layers changing roles, which might have led to a lower one.", "barrier_meV_per_formula_unit": {"r²SCAN+rVV10": 19.3, "r²SCAN": 17.4, "PBEsol": 14.0, "LDA": 11.1, "HSE06": 15.8}, "r²SCAN+rVV10": {"barrier_eV_per_cell": 0.62, "barrier_over_the_lowest_uniform_one": 0.65, "rows_of_oxygen_at_the_top": {"under a fifth of the way": 1, "on their way": 7, "over four fifths of the way": 0}}, "top": {"r²SCAN+rVV10": {"a_b_c_A": [5.272, 5.132, 5.178], "angles_deg": [91.2, 91.9, 92.1], "volume_per_cation_site_A3": 34.97, "by_element": {"Ce": {"coordination": 7.2, "bond_A": 2.296, "bader_charge_e": 2.42}, "Hf": {"coordination": 6.4, "bond_A": 2.136, "bader_charge_e": 2.73}, "Zr": {"coordination": 6.3, "bond_A": 2.143, "bader_charge_e": 2.69}, "O": {"coordination": 3.2, "bond_A": 2.155, "bader_charge_e": -1.34}}, "mean_anion_shifts_from_fluorite_A": {"tetragonal_along_a": 0.3, "polar_along_c": 0.066, "antipolar_along_c": 0.059}, "mean_stress_in_the_plane_GPa": 2.8}, "gap_eV": {"r²SCAN+rVV10": 2.36, "HSE06": 3.86}}}, "changes": {"from": "Hf0.5Zr0.5O2 with Ce on 12.5% of the cation sites, as a (111) film at 0% biaxial strain", "the barrier to uniform reversal by the tetragonal structure, in meV per formula unit": {"r²SCAN+rVV10": -12.3, "r²SCAN": -13.3, "PBEsol": -11.0, "LDA": -9.3, "HSE06": -11.4, "methods_agree_on_the_sign": "yes"}, "the barrier to uniform reversal with the layers changing roles, in meV per formula unit": "Not compared, as the two cases' bands pass by different structures halfway.", "the barrier to uniform reversal across the cation planes, in meV per formula unit": {"r²SCAN+rVV10": 8.7, "r²SCAN": 8.5, "PBEsol": 7.1, "LDA": 8.2, "HSE06": 9.8, "methods_agree_on_the_sign": "yes"}, "the barrier on the lowest free path found, in meV per formula unit": {"r²SCAN+rVV10": -17.6, "r²SCAN": -20.9, "PBEsol": -18.9, "LDA": -15.5, "HSE06": -21.5, "methods_agree_on_the_sign": "yes", "note": "The two paths lead to different reversed states, by different routes, which the methods can rank differently."}, "the polarisation that reverses by the tetragonal structure, in μC/cm²": {"r²SCAN+rVV10": -5.7, "r²SCAN": -6.3, "PBEsol": -5.4, "LDA": -4.9, "methods_agree_on_the_sign": "yes"}, "the polarisation that reverses across the cation planes, in μC/cm²": {"r²SCAN+rVV10": 3.8, "r²SCAN": 4.3, "PBEsol": 3.5, "LDA": 2.9, "methods_agree_on_the_sign": "yes"}}, "r²SCAN+rVV10_structure_at_the_top_by_the_tetragonal_structure": {"cell_A": [[10.578, -0.095, -0.151], [-0.21, 10.295, -0.151], [-0.21, -0.095, 10.3]], "fractional_positions": {"Ce": "0.9993 0.9997 0.0159; 0.2474 0.4944 0.2598; 0.5024 0.5009 0.5144; 0.4973 0.7570 0.7685", "Hf": "0.0081 0.0044 0.5096; 0.9925 0.2500 0.7611; 0.0074 0.5068 0.5125; 0.9954 0.7464 0.2668; 0.2567 0.2400 0.5068; 0.2567 0.7492 0.5098; 0.4961 0.2479 0.2576; 0.4950 0.2518 0.7708; 0.5075 0.5045 0.0137; 0.4975 0.7566 0.2651; 0.7454 0.9969 0.7510; 0.7594 0.2463 0.0055; 0.7564 0.2411 0.5047; 0.7583 0.7395 0.0037", "Zr": "0.9935 0.2537 0.2720; 0.0022 0.5051 0.0112; 0.9964 0.7468 0.7589; 0.2467 0.9948 0.2614; 0.2372 0.9997 0.7626; 0.2517 0.2437 0.0027; 0.2396 0.5006 0.7597; 0.2538 0.7432 0.0099; 0.5088 0.0106 0.0104; 0.5044 0.0131 0.5115; 0.7403 0.0016 0.2549; 0.7399 0.5007 0.2580; 0.7452 0.4931 0.7599; 0.7568 0.7448 0.5014", "O": "0.1564 0.1277 0.1381; 0.1017 0.1305 0.3875; 0.1533 0.1323 0.6350; 0.1051 0.1332 0.8797; 0.0842 0.3785 0.1505; 0.1479 0.3798 0.4137; 0.0798 0.3942 0.6616; 0.1596 0.3865 0.9055; 0.1444 0.6304 0.1321; 0.1040 0.6348 0.3914; 0.1474 0.6362 0.6369; 0.1001 0.6263 0.8845; 0.0928 0.8790 0.1636; 0.1623 0.8901 0.4112; 0.0838 0.8902 0.6545; 0.1537 0.8764 0.8970; 0.4022 0.1113 0.1384; 0.3535 0.1186 0.3868; 0.4051 0.1339 0.6311; 0.3545 0.1258 0.8821; 0.3484 0.3556 0.1401; 0.3959 0.3591 0.3881; 0.3344 0.3716 0.6445; 0.4079 0.3724 0.8947; 0.4064 0.6212 0.1347; 0.3587 0.6343 0.3860; 0.3845 0.6269 0.6358; 0.3516 0.6202 0.8908; 0.3361 0.8538 0.1617; 0.4117 0.8701 0.4025; 0.3373 0.8793 0.6473; 0.3961 0.8762 0.9107; 0.6497 0.1392 0.1364; 0.6022 0.1294 0.3838; 0.6572 0.1301 0.6338; 0.6033 0.1323 0.8854; 0.5843 0.3921 0.1575; 0.6571 0.3762 0.3988; 0.5909 0.3815 0.6637; 0.6593 0.3826 0.9081; 0.6544 0.6336 0.1357; 0.6093 0.6329 0.3800; 0.6553 0.6292 0.6374; 0.6097 0.6243 0.8929; 0.5847 0.8917 0.1501; 0.6614 0.8802 0.3913; 0.5945 0.8930 0.6425; 0.6577 0.8840 0.8979; 0.8924 0.1328 0.1410; 0.8535 0.1157 0.3888; 0.9039 0.1153 0.6358; 0.8494 0.1193 0.8817; 0.8372 0.3755 0.1462; 0.9035 0.3651 0.4052; 0.8357 0.3558 0.6541; 0.9085 0.3593 0.9014; 0.8999 0.6287 0.1331; 0.8583 0.6172 0.3853; 0.8993 0.6140 0.6359; 0.8546 0.6100 0.8893; 0.8383 0.8718 0.1451; 0.9116 0.8622 0.4009; 0.8387 0.8621 0.6477; 0.8982 0.8528 0.8931"}}, "notes_on_the_results": {"doubts": ["In PBEsol the band with the layers changing roles settled on another way than in r²SCAN+rVV10, so its top (27.0 meV per formula unit) isn't counted as this route's barrier.", "In LDA the band with the layers changing roles settled on another way than in r²SCAN+rVV10, so its top (24.4 meV per formula unit) isn't counted as this route's barrier.", "In r²SCAN+rVV10 the band with the layers changing roles turns sharply at its highest image, which thus wasn't climbing when the band ended. So that barrier is only that image's height, and may be no saddle's."]}, "run_times": ["tighter r²SCAN+rVV10 relaxations of the phases in our DFT code, 6 runs (96 atoms): 57 to 155 s each on 8 vCPUs (AMD EPYC 9755, Intel Xeon).", "one route's r²SCAN+rVV10 relaxations and elastic bands in our DFT code, with starts and steps from PET-MAD, 5 runs (96 atoms): 715 to 1,594 s each on 8 vCPUs (AMD EPYC 9755).", "a search for paths with PET-MAD, and its r²SCAN+rVV10 saddles in our DFT code, 2 runs (96 atoms): 1,058 to 1,758 s each on 16 vCPUs (Intel Xeon 6975P-C).", "r²SCAN+rVV10 single points in our DFT code, with a search for lower electronic states and Bader charges (96 atoms): 2,326 s on 8 vCPUs (AMD EPYC 9755).", "the phases, bands and saddle relaxed again in r²SCAN, in our DFT code, with steps from PET-MAD (96 atoms): 2,073 s on 8 vCPUs (AMD EPYC 9755).", "tighter r²SCAN relaxations of the phases in our DFT code (96 atoms): 458 s on 8 vCPUs (AMD EPYC 9755).", "r²SCAN single points in our DFT code, with a search for lower electronic states (96 atoms): 1,322 s on 8 vCPUs (AMD EPYC 9755).", "the phases, bands and saddle relaxed again in PBEsol, in our DFT code, with steps from PET-MAD (96 atoms): 2,362 s on 8 vCPUs (AMD EPYC 9755).", "tighter PBEsol relaxations of the phases in our DFT code (96 atoms): 314 s on 8 vCPUs (AMD EPYC 9755).", "PBEsol single points in our DFT code, with a search for lower electronic states (96 atoms): 676 s on 8 vCPUs (AMD EPYC 9755).", "the phases, bands and saddle relaxed again in LDA, in our DFT code, with steps from PET-MAD (96 atoms): 2,739 s on 8 vCPUs (AMD EPYC 9755).", "tighter LDA relaxations of the phases in our DFT code (96 atoms): 266 s on 8 vCPUs (AMD EPYC 9755).", "LDA single points in our DFT code, with a search for lower electronic states (96 atoms): 582 s on 8 vCPUs (AMD EPYC 9755).", "HSE06 single points in our DFT code, with a search for lower electronic states, 2 runs (96 atoms): 113 to 117 s each on one H100.", "r²SCAN+rVV10 single points in our DFT code, with a search for lower electronic states and Berry phases (96 atoms): 2,560 s on 8 vCPUs (AMD EPYC 9755).", "r²SCAN single points in our DFT code, with a search for lower electronic states and Berry phases (96 atoms): 3,241 s on 8 vCPUs (AMD EPYC 9755).", "PBEsol single points in our DFT code, with a search for lower electronic states and Berry phases (96 atoms): 2,295 s on 8 vCPUs (AMD EPYC 9755).", "LDA single points in our DFT code, with a search for lower electronic states and Berry phases (96 atoms): 1,738 s on 8 vCPUs (AMD EPYC 9755).", "r²SCAN+rVV10 single points in our DFT code, with a search for lower electronic states (96 atoms): 337 s on 8 vCPUs (AMD EPYC 9755)."]}